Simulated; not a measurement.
{"material": "amorphous SiO₂/largely crystalline HfO₂ with an oxide layer of 75% Dy and 25% Lu", "family": "dipole layers between amorphous silica and largely crystalline hafnia", "design": {"dopant": "Dy", "codopant": "Lu", "share": 25}, "added_cations_1e14_per_cm2": {"Dy": 5.44, "Lu": 1.81}, "method": "Learned potentials made this structure. NEP89 quenched the two films, and PET-MAD relaxed them, and then, with every mass set to 25 u, melted the middle of the stack at 5000 K, held it at 3200 K for 4.5 ps, cooled it to 1400 K in 9 ps and then to 100 K, and relaxed it. r²SCAN in our DFT code at 500 eV (PAW, Γ point, dipole correction) then relaxed it for up to 12 steps, towards 0.12 eV/Å. Atoms tagged 0 stayed where the potentials put them, and those tagged 2 moved as one body. The undoped stacks' and crystalline oxides' values were calculated beforehand in our DFT code, with the same PAW files. A threshold shift is the vacuum step of a blank, which is the same stack with a layer of HfO₂, less this stack's. The learned potential is poor for open 4f shells, so it melted Y in place of Dy, and only the DFT relaxation tells the two apart. There Dy is trivalent, with its 4f electrons held in the core, so their levels are left out of the gap.", "check_against_measurements": "This method missed its check: for six elements, differences between mean shifts were 0.32 V off, where 0.25 was allowed and predicting no change gives 0.44. That supports a large change's direction, and not its size. The other quantities are unchecked. Measured with Dy alone, in other stacks: about −0.25 V from a 1 nm cap, of which an unknown share reached the interface (Van Elshocht et al., Journal of Vacuum Science and Technology B 27, 209, 2009). No measured shift was compared for Lu.", "limits": "There is no silicon channel, gate metal or fixed charge, and the layer was put at the interface by hand. The potentials have no explicit long-range electrostatics. PET-MAD's energies favour large dipoles more than r²SCAN's do, so it probably exaggerates differences between layers. The slab's free faces can set its gap. The melt's height is fixed by an assumed volume for each oxide, which the added thickness mostly repeats.", "note": "This is one small glass. Its step scatters from glass to glass by 0.6 to 1.2 V, depending on the layer, so only the mean of many is a prediction. A state's shares are as our DFT code divides it among the atoms, and another division would give other shares.", "caution": "Some of these results are doubtful; see the notes after them.", "zero_of_the_shifts": "The blank only adds HfO₂ to HfO₂, which should shift nothing, yet its vacuum step lies 0.26 ± 0.05 V from that of the stack with no layer, for an unknown cause. So the zero of these shifts is unsure by about that much, and those from the blank were mostly more negative than the measured ones.", "threshold_shift_of_all_cells_V": {"mean": -0.38, "standard_error": 0.07, "cells": 128, "mean_from_the_stack_with_no_layer": -0.116}, "r2SCAN": {"vacuum_step_hafnia_less_silica_eV": -2.196, "slab_gap_eV": 3.484, "highest_filled_state_shares": {"O": 0.95, "Si": 0.03, "Hf": 0.0, "Dy": 0.01, "Lu": 0.0}, "lowest_empty_state_shares": {"O": 0.4, "Si": 0.0, "Hf": 0.6, "Dy": 0.0, "Lu": 0.0}, "threshold_shift_V": 0.637, "largest_force_left_eV_per_angstrom": 0.093, "dopants": {"Dy": {"effective_coordination_number": 5.8, "oxygen_bond_angstrom": 2.292, "share_of_its_oxygens_on_Si": 0.46, "share_of_its_oxygens_on_Hf": 0.57}, "Lu": {"effective_coordination_number": 4.61, "oxygen_bond_angstrom": 2.183, "share_of_its_oxygens_on_Si": 0.78, "share_of_its_oxygens_on_Hf": 0.22}}, "Si_O_Si_bridges": 39, "oxygens_on_one_Si": 18, "O_O_bonds": 0}, "structure_from_the_learned_potentials": {"cell_angstrom": [10.5, 10.5, 29.0], "elements": "O O Si O O O O Si Si O O Si O O O Si O O Si Si Si O O Si O O O Si O O Si Si O O O O O Si Si O O O Si Si O O Si O O Si O O O O O O O O O Si O Si Si O O O O Si Si O O Si O Hf O Hf O Hf Hf O O Hf Hf O O O O Hf O O O O O O O Hf O Hf O Hf O Hf O O Hf O O Hf O O O Hf O Hf O O O O O Hf O O O Hf O O O O Hf Hf O Hf Hf Hf O O O Hf O O O O O Hf O O Dy O Lu O Dy O Dy O O O Dy O Lu O Dy Dy O O", "tags": "01110100010100111001001000001100110001001010111011101010000110101111011111221112112122221122211211111212211122222222111112111212122112122221122211111111111111111111", "positions_angstrom": [[2.293, 9.936, 7.317], [7.929, 0.856, 10.082], [4.977, 8.957, 10.98], [2.067, 2.703, 15.614], [10.026, 10.475, 7.522], [5.82, 3.78, 12.835], [7.614, 9.796, 6.213], [3.198, 8.731, 6.723], [0.568, 2.601, 8.79], [2.018, 0.176, 11.81], [9.346, 1.275, 5.425], [2.012, 9.314, 10.9], [1.461, 1.271, 8.798], [9.196, 4.045, 5.557], [3.916, 1.19, 13.484], [6.496, 6.514, 9.827], [4.399, 3.284, 10.59], [6.15, 9.936, 8.369], [1.002, 10.329, 8.217], [5.817, 3.824, 11.204], [3.392, 6.002, 7.599], [3.493, 7.612, 7.876], [7.242, 3.387, 10.584], [0.441, 7.893, 5.922], [5.853, 1.203, 6.407], [0.282, 7.858, 7.564], [1.754, 5.787, 7.665], [6.083, 5.442, 6.864], [8.079, 6.28, 10.003], [5.637, 10.464, 10.844], [0.398, 6.431, 8.374], [9.341, 2.633, 6.346], [5.777, 5.499, 10.924], [2.966, 5.309, 11.222], [2.081, 8.043, 5.65], [0.166, 2.857, 7.248], [4.703, 9.292, 6.241], [3.158, 4.221, 9.994], [6.062, 10.117, 6.752], [10.09, 9.16, 5.341], [1.595, 2.444, 13.069], [6.029, 2.026, 8.868], [3.632, 6.519, 15.453], [9.2, 10.286, 6.117], [1.008, 9.448, 9.603], [1.696, 3.626, 9.52], [9.32, 6.286, 10.945], [9.614, 5.577, 7.779], [9.713, 5.047, 11.899], [2.371, 0.948, 13.178], [9.758, 2.666, 9.747], [6.267, 6.156, 8.307], [2.842, 6.304, 14.022], [4.55, 5.86, 6.398], [1.659, 8.05, 11.793], [10.116, 6.56, 5.411], [7.469, 5.895, 6.091], [5.995, 3.833, 6.868], [8.076, 2.392, 7.326], [6.422, 0.557, 9.553], [3.522, 9.125, 10.3], [9.087, 5.544, 6.202], [8.487, 2.272, 10.7], [3.85, 4.76, 8.569], [0.177, 6.474, 9.975], [0.472, 4.579, 14.349], [5.961, 7.973, 10.11], [1.018, 3.059, 14.445], [6.465, 2.39, 7.35], [8.775, 2.268, 12.268], [7.174, 3.73, 15.442], [9.02, 7.418, 13.628], [6.562, 4.594, 20.109], [8.112, 0.728, 19.439], [4.653, 0.552, 21.649], [8.145, 1.814, 23.228], [1.268, 10.033, 17.779], [0.992, 5.866, 19.454], [9.815, 3.241, 18.334], [6.391, 2.965, 23.657], [1.344, 7.445, 18.155], [6.094, 8.736, 18.314], [9.891, 4.4, 22.126], [9.966, 9.897, 19.832], [4.652, 5.802, 21.644], [9.898, 0.524, 23.602], [1.142, 0.558, 21.645], [4.647, 7.062, 23.225], [9.855, 1.901, 19.849], [5.158, 6.252, 14.974], [9.9, 8.215, 23.655], [8.148, 8.53, 21.842], [4.65, 8.529, 21.837], [9.728, 7.114, 19.543], [8.377, 1.928, 17.747], [4.646, 1.814, 23.228], [6.352, 9.911, 20.017], [2.951, 8.797, 17.889], [8.249, 4.58, 17.859], [6.566, 3.057, 17.259], [8.237, 8.735, 14.1], [1.142, 1.815, 23.227], [9.309, 7.202, 16.818], [1.142, 3.282, 21.836], [1.144, 7.065, 23.222], [9.753, 9.945, 16.265], [0.683, 4.735, 17.772], [7.804, 9.727, 15.706], [6.402, 0.524, 23.6], [4.645, 3.276, 21.833], [2.894, 5.772, 23.588], [9.898, 9.652, 22.129], [8.141, 5.808, 21.645], [2.893, 4.395, 22.123], [8.142, 3.281, 21.838], [1.136, 5.805, 21.642], [4.556, 10.137, 17.91], [2.771, 4.894, 19.754], [6.823, 6.972, 18.829], [9.959, 8.606, 18.097], [2.809, 9.91, 19.948], [2.895, 8.212, 23.654], [2.984, 1.962, 19.256], [4.572, 0.818, 19.566], [10.15, 2.26, 14.983], [6.396, 5.772, 23.601], [9.923, 4.549, 19.996], [6.395, 8.214, 23.659], [0.664, 0.802, 16.029], [6.401, 9.648, 22.131], [8.153, 0.557, 21.647], [1.174, 0.794, 19.496], [8.159, 5.737, 19.552], [6.394, 4.399, 22.128], [2.91, 5.472, 16.465], [9.893, 2.966, 23.655], [2.895, 0.523, 23.596], [8.147, 7.062, 23.229], [2.894, 2.964, 23.653], [1.665, 0.201, 14.486], [8.008, 9.654, 18.073], [1.147, 8.532, 21.831], [9.892, 5.774, 23.598], [2.898, 9.648, 22.128], [9.162, 7.522, 11.991], [0.036, 7.234, 14.172], [7.103, 6.068, 16.134], [6.862, 0.813, 15.223], [5.447, 2.148, 14.423], [5.497, 4.725, 17.573], [8.682, 3.86, 13.66], [6.502, 8.32, 16.404], [4.83, 5.694, 19.38], [0.851, 2.014, 17.771], [8.159, 6.094, 14.15], [4.811, 2.441, 16.487], [2.995, 3.448, 17.38], [3.222, 7.972, 16.098], [4.634, 6.203, 12.766], [4.323, 7.701, 18.79], [0.69, 6.225, 15.98], [1.261, 6.145, 12.46], [6.251, 1.834, 19.1], [4.901, 8.191, 12.393]]}, "structure_after_r2SCAN": {"cell_angstrom": [10.5, 10.5, 29.0], "elements": "O O Si O O O O Si Si O O Si O O O Si O O Si Si Si O O Si O O O Si O O Si Si O O O O O Si Si O O O Si Si O O Si O O Si O O O O O O O O O Si O Si Si O O O O Si Si O O Si O Hf O Hf O Hf Hf O O Hf Hf O O O O Hf O O O O O O O Hf O Hf O Hf O Hf O O Hf O O Hf O O O Hf O Hf O O O O O Hf O O O Hf O O O O Hf Hf O Hf Hf Hf O O O Hf O O O O O Hf O O Dy O Lu O Dy O Dy O O O Dy O Lu O Dy Dy O O", "tags": "01110100010100111001001000001100110001001010111011101010000110101111011111221112112122221122211211111212211122222222111112111212122112122221122211111111111111111111", "positions_angstrom": [[2.293, 9.936, 7.317], [7.944, 0.864, 10.065], [5.006, 8.98, 10.962], [2.272, 2.894, 15.417], [10.026, 10.475, 7.522], [5.74, 3.89, 12.762], [7.614, 9.796, 6.213], [3.198, 8.731, 6.723], [0.568, 2.601, 8.79], [2.009, 0.253, 11.666], [9.346, 1.275, 5.425], [2.06, 9.35, 10.834], [1.461, 1.271, 8.798], [9.196, 4.045, 5.557], [4.004, 1.222, 13.227], [6.528, 6.553, 9.799], [4.404, 3.276, 10.54], [6.15, 9.936, 8.369], [1.002, 10.329, 8.217], [5.81, 3.854, 11.134], [3.392, 6.002, 7.599], [3.493, 7.612, 7.876], [7.248, 3.391, 10.581], [0.441, 7.893, 5.922], [5.853, 1.203, 6.407], [0.282, 7.858, 7.564], [1.754, 5.787, 7.665], [6.083, 5.442, 6.864], [8.093, 6.312, 9.967], [5.677, 10.481, 10.856], [0.398, 6.431, 8.374], [9.341, 2.633, 6.346], [5.789, 5.519, 10.85], [3.002, 5.313, 11.198], [2.081, 8.043, 5.65], [0.166, 2.857, 7.248], [4.703, 9.292, 6.241], [3.156, 4.213, 9.976], [6.062, 10.117, 6.752], [10.09, 9.16, 5.341], [1.682, 2.538, 12.912], [6.029, 2.026, 8.868], [3.728, 6.618, 15.365], [9.2, 10.286, 6.117], [1.017, 9.425, 9.576], [1.695, 3.626, 9.52], [9.353, 6.292, 10.901], [9.614, 5.577, 7.779], [9.71, 5.05, 11.84], [2.44, 1.036, 12.996], [9.764, 2.677, 9.752], [6.267, 6.156, 8.307], [2.869, 6.326, 13.989], [4.55, 5.86, 6.398], [1.758, 8.109, 11.763], [10.116, 6.56, 5.411], [7.469, 5.895, 6.091], [5.995, 3.833, 6.868], [8.076, 2.392, 7.326], [6.434, 0.561, 9.543], [3.573, 9.17, 10.241], [9.087, 5.544, 6.202], [8.494, 2.273, 10.693], [3.85, 4.76, 8.569], [0.228, 6.461, 9.972], [0.569, 4.68, 14.201], [6.011, 8.01, 10.097], [1.166, 3.179, 14.303], [6.465, 2.39, 7.35], [8.765, 2.257, 12.267], [7.241, 3.856, 15.26], [9.13, 7.526, 13.526], [6.658, 4.719, 19.897], [8.252, 0.787, 19.22], [4.76, 0.65, 21.42], [8.252, 1.912, 22.998], [1.405, 10.137, 17.582], [1.083, 5.943, 19.226], [9.926, 3.316, 18.103], [6.498, 3.063, 23.427], [1.458, 7.548, 17.988], [6.217, 8.777, 18.07], [9.998, 4.498, 21.896], [10.078, 9.984, 19.619], [4.759, 5.9, 21.414], [10.004, 0.621, 23.373], [1.248, 0.655, 21.415], [4.754, 7.159, 22.996], [9.982, 1.989, 19.635], [5.239, 6.301, 14.896], [10.007, 8.313, 23.425], [8.255, 8.628, 21.612], [4.756, 8.627, 21.607], [9.805, 7.191, 19.331], [8.525, 1.952, 17.524], [4.752, 1.912, 22.998], [6.472, 9.948, 19.792], [3.074, 8.889, 17.724], [8.309, 4.603, 17.642], [6.678, 3.008, 16.998], [8.373, 8.884, 13.918], [1.249, 1.913, 22.997], [9.439, 7.281, 16.633], [1.248, 3.379, 21.606], [1.251, 7.163, 22.992], [9.88, 10.034, 16.084], [0.733, 4.849, 17.556], [7.924, 9.846, 15.528], [6.508, 0.622, 23.37], [4.751, 3.374, 21.604], [3.001, 5.87, 23.358], [10.004, 9.75, 21.899], [8.247, 5.905, 21.415], [3.0, 4.493, 21.893], [8.249, 3.378, 21.608], [1.243, 5.903, 21.412], [4.7, 10.19, 17.688], [2.847, 4.955, 19.569], [6.899, 6.925, 18.382], [10.084, 8.68, 17.892], [2.934, 9.991, 19.735], [3.002, 8.31, 23.424], [3.137, 2.024, 19.049], [4.719, 0.869, 19.338], [10.301, 2.391, 14.882], [6.502, 5.87, 23.372], [10.005, 4.627, 19.768], [6.502, 8.312, 23.429], [0.783, 0.878, 15.87], [6.507, 9.745, 21.901], [8.26, 0.655, 21.417], [1.312, 0.907, 19.278], [8.25, 5.804, 19.303], [6.5, 4.497, 21.898], [3.059, 5.635, 16.468], [9.999, 3.064, 23.425], [3.002, 0.621, 23.366], [8.253, 7.16, 23.0], [3.0, 3.062, 23.424], [1.788, 0.314, 14.338], [8.125, 9.705, 17.864], [1.254, 8.63, 21.602], [9.998, 5.871, 23.368], [3.005, 9.746, 21.899], [9.279, 7.562, 11.893], [0.146, 7.349, 14.054], [7.218, 6.129, 15.984], [7.032, 0.992, 15.133], [5.519, 2.168, 14.197], [5.436, 4.525, 17.474], [8.821, 3.911, 13.593], [6.609, 8.441, 16.159], [4.892, 5.753, 19.148], [1.0, 2.126, 17.576], [8.272, 6.211, 14.053], [4.913, 2.366, 16.256], [3.257, 3.527, 17.204], [3.332, 8.106, 15.922], [4.662, 6.177, 12.697], [4.449, 7.788, 18.619], [0.852, 6.316, 15.806], [1.29, 6.206, 12.353], [6.402, 1.876, 18.902], [4.915, 8.192, 12.359]]}, "notes_on_the_results": {"known_limit": "Where our DFT code holds a lanthanide's 4f shell in the core, it uses pslibrary's PAW files with an added f projector. That projector was set by agreement with VASP, so a repeat in VASP isn't wholly independent. "}, "run_times": ["melt and quench of 2 cells with the learned potential PET-MAD, 64 runs (164 atoms): 1,991 to 6,834 s each on 4 vCPUs (AMD EPYC, Intel Xeon).", "r²SCAN relaxation in our DFT code, 128 runs (164 atoms): 151 to 884 s each on 16 vCPUs (AMD EPYC, Intel Xeon).", "HSE06 single point in our DFT code, 4 runs (164 atoms): 485 to 964 s each on 16 vCPUs (AMD EPYC, Intel Xeon)."]}